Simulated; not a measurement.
{"fragment": "CH3OH", "formula": "CH4O", "covered_by": "CO*, 10 in the cell, or 9.9 a nm²", "face": "Rh(111)", "about": "Part of a network of reactions for the thermal atomic layer deposition of Rh on itself. The slab was cut from the crystal at rev-vdW-DF2's lattice (a = 3.811 Å), and is 6.6 Å thick, with its lowest 50% of atoms held. In rev-vdW-DF2's tests of this slab with Cl, CO and an adatom, a finer k-mesh than the energies' moved an energy of adsorption by up to 0.01 eV (0.6%), a wider cell (where the site was the same) by 0.04 eV (2.1%), and more held layers by 0.06 eV (3.0%), where the percentages are of those energies' mean size. The clean slab has no moment in rev-vdW-DF2, but r²SCAN+rVV10 has a magnetic state that is 3 meV an atom lower, which isn't used.", "method": "Plane-wave PAW DFT in our DFT code. rev-vdW-DF2 made the structures and vibrations, from starts that learned potentials proposed, and r²SCAN+rVV10, optB88-vdW and RPBE are single points on those structures. optB88-vdW is close kin to rev-vdW-DF2, so their agreement shows little. RPBE has no dispersion, so it binds large fragments too weakly, to the slab and to each other. A star marks what is adsorbed. Energies are electronic, with no zero-point energy unless they say so. PET-MAD ran with D3 dispersion. The slab is Rh64, with its lowest 32 atoms held, in a cell of 1.01 nm² by 25 Å, with a dipole correction. Its k-mesh is 2×2 shifted for structures and 3×3 shifted for energies, which are extrapolated from a Gaussian smearing of 0.2 eV. Each energy had a search for lower electronic states. rev-vdW-DF2's also tested for a magnet, and the other methods have spin only where it found one. In a bond or a structure the slab's atoms are marked (s) and the layer's (l), and z is from the slab's highest atom under the layer alone. Atoms count as bonded within 1.22 times the sum of their covalent radii plus 0.1 Å, and hollows of different stacking aren't told apart. Wavenumbers are with the slab held still, so by the reduced mass the stretch of a bond to one of its atoms is too low, by up to about half where that atom is much the lighter. The layer is held still too, so the stretch of a heavy atom's bond to one of its light atoms can be several times too low. The layer's copies are spectators, and whatever the equation names is added to them. Every structure has that same count, which stay whole on the slab but are arranged anew, and its energy is taken against the layer alone, as its own search arranged it, which needn't be the lowest way. What is added can squeeze the spectators into the rest of a small cell, which can cost more than on a wide face at this coverage. Only a metal atom that is added, bare or in a complex, may bond to spectators, and not if one of its ligands is their like. Any other bond to one counts as another species, and so as another step. Whether such a layer would form, or last at a process's temperature, isn't tested here.", "the_layer_alone_in_rev-vdW-DF2": {"copies_by_their_bonds": {"C to 3 Rh": 6, "C to 2 Rh": 2, "C to 1 Rh": 2}}, "known_errors": ["Against 9 binding energies of H, O and small molecules on Ru, Rh and Ir, derived from measurements, the mean absolute error was 0.33 eV (29% of the mean size) in rev-vdW-DF2, 0.49 (43%) in r²SCAN+rVV10, 0.33 (29%) in optB88-vdW and 0.29 (25%) in RPBE. In rev-vdW-DF2, all of them were too strong. RPBE's error is mostly that of NH₃ and two alkanes, which it binds too weakly or not at all. In rev-vdW-DF2, 7 differences between them of over 0.2 eV (0.61 on average) were 25% off, and 100% had the right sign. So rev-vdW-DF2 missed our pass mark (0.2 eV and 25%, with differences under 50% off and 85% right in sign). Trends between faces are barely tested. No measured case had a halogen, a precursor or a large ligand, or was on Mo or a compound.", "That check is of clean faces. Among spectators only two values were checked, water's binding among O on Ru and CO's barrier to burning among O on Rh (with 0.44 of a layer, against the measured 0.5), and the mean absolute error was 0.18 eV (20% of the mean size) in rev-vdW-DF2, 0.33 (37%) in r²SCAN+rVV10, 0.18 (21%) in optB88-vdW and 0.27 (30%) in RPBE. These are too few for a pass.", "A lower arrangement may exist. A fragment that is no step's reactant has seldom had such a start.", "Of 161 random states and tops on covered faces, a search twice as long from another seed found one lower by over 0.1 eV for 29 (18%), by 1.12 eV at most, and only a higher one for 25. It found one for 1 of the 2 that had none.", "In 14 random cases with no spin in the narrower cells, VASP's r²SCAN+rVV10 gave the saddles' heights over their two ends within 0.008 eV of this program's on average (1.0% of their mean size), and 0.04 eV at worst."], "search": "The learned potential PET-MAD relaxed 72 starts, and then 48 changes to the lowest. Another learned potential relaxed the lowest again. DFT relaxed 3 of the proposed structures.", "reaction": "CH3OH(g) → CH3OH*", "its_energy_eV": {"covered": {"rev-vdW-DF2": -0.73, "r²SCAN+rVV10": -0.99, "optB88-vdW": -0.78, "RPBE": 0.44, "range": "1.43 eV, 195% of their mean size (0.26 eV without RPBE)", "signs": "differ, but only by RPBE's"}, "clean": {"rev-vdW-DF2": -0.66, "r²SCAN+rVV10": -0.82, "optB88-vdW": -0.7, "RPBE": -0.03}}, "rise_from_the_clean_face_eV": {"rev-vdW-DF2": -0.07, "r²SCAN+rVV10": -0.16, "optB88-vdW": -0.08, "RPBE": 0.47, "range": "0.63 eV, 323% of their mean size (0.09 eV without RPBE)", "signs": "differ, but only by RPBE's"}, "in_rev-vdW-DF2": {"bonded": "O to 1 Rh", "bonded_on_the_clean_face": "O to 1 Rh", "bonds_to_the_slab_Å": {"O5–Rh(s)": [2.22]}, "own_bonds_Å": {"C1–H2": 1.1, "C1–H3": 1.09, "C1–H4": 1.1, "C1–O5": 1.45, "O5–H6": 0.98}, "bader_charge_e": 0.13, "bader_charges_e": {"C1": 0.44, "H2": 0.06, "H3": 0.04, "H4": 0.06, "O5": -1.07, "H6": 0.6}, "work_function_eV": {"the_layer_alone": 7.07, "with_it": 6.48}, "wavenumbers_cm-1": "120 124 173 177 232 288 402 954 1089 1117 1381 1417 1430 1444 2969 3048 3083 3495", "to_the_nearest_spectators_Å": ["H6–O(l) 1.95", "H3–O(l) 2.68", "C1–O(l) 2.94"], "structure_Å": "C1 0.00 0.00 3.24; H2 0.31 -0.87 3.83; H3 0.89 0.53 2.87; H4 -0.62 0.69 3.83; O5 -0.75 -0.46 2.09; H6 -1.56 -0.92 2.41; Rh(s) -0.62 -0.35 -0.13; O(l) -3.25 -1.88 2.49; O(l) 2.05 2.91 2.46; O(l) 2.10 -1.90 2.44"}, "run_times": ["a search for a fragment's layers with the learned potential PET-MAD (104 atoms): 1,546 s on 16 vCPUs (AMD EPYC).", "anneals by molecular dynamics, and relaxations with a learned potential, and not DFT (84 atoms): 80 s on one shared H100.", "relaxations with a learned potential, and not DFT, 2 runs (84 to 90 atoms): 2 s each on one shared H100.", "rev-vdW-DF2 relaxation of a slab in our DFT code, 7 runs (84 to 90 atoms): 51 to 131 s each on 16 vCPUs (AMD EPYC, Intel Xeon).", "rev-vdW-DF2 single point on a slab in our DFT code, with a search for lower electronic states, 3 runs (84 to 90 atoms): 80 to 783 s each on 16 vCPUs (AMD EPYC, Intel Xeon).", "a search for a fragment's poses with the learned potential PET-MAD (70 atoms): 238 s on 16 vCPUs (AMD EPYC).", "a search for a fragment's poses among spectators with the learned potential PET-MAD (90 atoms): 480 s on 16 vCPUs (AMD EPYC).", "r²SCAN+rVV10 single point on a slab in our DFT code, with a search for lower electronic states, 2 runs (84 to 90 atoms): 171 to 189 s each on 16 vCPUs (AMD EPYC).", "optB88-vdW single point on a slab in our DFT code, with a search for lower electronic states, 2 runs (84 to 90 atoms): 48 to 55 s each on 16 vCPUs (AMD EPYC).", "RPBE single point on a slab in our DFT code, with a search for lower electronic states, 2 runs (84 to 90 atoms): 43 s each on 16 vCPUs (AMD EPYC).", "rev-vdW-DF2 force constants of an adsorbate by finite differences in our DFT code (90 atoms): 2,148 s on 16 vCPUs (Intel Xeon)."]}